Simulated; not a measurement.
{"formula": "La2MgAu4Ga3", "space_group": "P-4m2", "property": "optical response and colour of a metal", "method": {"name": "r²SCAN", "program": "dft", "known_error": "In our tests on 21 metals, its reflectance near 633 nm missed the measured one by 4 percentage points in the median, but by 19 to 28 in copper, TiN and AuAl₂, and in an earlier test by 38 in VN."}, "notes": ["The spectrum is that of independent particles, without local fields or spin–orbit coupling. The free electrons' damping isn't calculated, but taken as 0.1 eV. The transitions between bands are smeared by 0.1 eV, and their lifetimes, which would smooth peaks and dips, are left out.", "A reflectance is a flat surface's at normal incidence, and the colour is that of its mirror reflection in daylight. They and ε are means over polarisations. The film is free-standing and has that mean ε, and the sunlight is AM1.5G. The sphere is far smaller than the wavelength, and a value for a range is a mean over photon energy.", "r²SCAN puts the filled d bands of Au too high, so any transitions from them begin too low, in a true metal by some tenths of an eV. r²SCAN misplaces the f levels of La, so the transitions from or to them are unreliable.", "The lowest plasmon is taken as the first energy at which ε₁ rises through zero with an ε₂ under 2, or under 5 if that zero is sharp. The strongest peak of energy loss can lie far higher. Over 8 eV ε₁ often grazes zero, so the plasmon can be many eV wide, and another zero could have counted. Its energy hasn't been tested against measurement."], "values": {"unscreened_plasma_energy_of_free_electrons_eV": 4.18, "least_unscreened_plasma_energy_over_polarisations_eV": 3.26, "polarisation_of_plasmon_and_onset": "across c", "lowest_plasmon_eV": 11.28, "interband_onset_eV": null, "reflectance_percent": {"450 nm": 41, "550 nm": 59, "633 nm": 57, "650 nm": 57}, "permittivity_at_633_nm": {"ε1": -4.7, "ε2": 17}, "interband_ε2": {"0.5 eV": 98, "0.75 eV": 41, "1 eV": 25, "1.25 eV": 22, "1.5 eV": 18, "2 eV": 16, "3 eV": 9.8, "5 eV": 8.1}, "plasmonic_quality_−ε1/ε2_at_633_nm": 0.28, "colour_CIELAB": {"L*": 80, "a*": -4, "b*": 14, "C*": 14}, "sunlight_absorbed_by_an_opaque_piece_percent": 38, "daylight_through_a_10_nm_film_percent": 32, "width_of_hyperbolic_range_eV": 0.0, "absorption_of_a_small_sphere_in_water_um2_per_um3": {"400 to 700 nm": 23, "700 to 1350 nm": 6.1}, "mean_interband_ε2_from_800_to_2500_nm": 34}, "structure": {"cell": {"a": 4.474, "c": 10.645}, "sites": [["La", "2g", 0, 0.5, 0.2593], ["Mg", "1a", 0, 0, 0], ["Au", "1c", 0.5, 0.5, 0.5], ["Au", "1d", 0, 0, 0.5], ["Au", "2g", 0, 0.5, 0.8653], ["Ga", "1b", 0.5, 0.5, 0], ["Ga", "2g", 0, 0.5, 0.6289]], "relaxed_in": "r²SCAN", "starting_structure": "a calculated one from the Alexandria database"}, "ground_state": {"method": "r²SCAN", "program": "dft", "energy_above_hull_meV_per_atom": 35, "magnetic_order": "none"}, "notes_on_the_results": {"notes": ["The free electrons' plasma energy is 4.18 eV (4.6 across c and 3.3 along c). The plasmon is given for light polarised across c, where the crystal conducts best. That polarisation's ε₁ first rises through zero at 2.73 eV, but with an ε₂ of 8.6 that is too damped to count as a plasmon. The lowest zero that is sharp, or has little loss, is the plasmon at 11.28 eV.", "For light polarised across c, the ε₂ of the transitions between bands is already over 1 at 0.3 eV, the lowest energy that is looked at, so no onset is given. A clear window, in which it stays under 1 just above the plasmon, is looked for only where the plasmon lies under 5 eV.", "The absorption of a small sphere of it in water has no strong, clear peak between 0.5 and 5 eV, but rises to 62 μm² per μm³ by 5 eV. The sphere's plasmon needs ε₁ near −3.5 and a small ε₂.", "From 4.53 eV to 4.90 eV, ε₁ is negative for one polarisation and positive for another, and that is the widest of several such stretches. But to count as hyperbolic it has to be larger in size than ε₂ in both, and no such range is 0.05 eV wide. Within that stretch it comes nearest at 4.72 eV, where ε is −1.2 + 7.8i across c and 1.1 + 7.6i along c."]}, "run_times": {"this_property": ["r²SCAN single point with independent-particle optics (10 atoms, 294 k-points, 147-point k-mesh for the optics, 162 bands, k·p interpolation between the k-points): 96 s on 4 vCPUs (AMD EPYC)."]}}